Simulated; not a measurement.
{"formula": "CaZnSi2N4", "space_group": "I-4", "property": "band gap", "method": {"name": "HSE06, without phonons or spin–orbit coupling, but for the values that name the coupling", "program": "dft", "known_error": "In our tests on crystals other than halides to which it gave 4 to 6 eV, HSE06 missed 14 measured band gaps by 0.4 eV on average, nearly always too narrow, and 28 edges of absorption by as much, either way."}, "notes": ["Coordinates of k are in the reciprocal axes of the conventional cell."], "values": {"band_gap_eV": 4.13, "gap_type": "indirect", "valence_top_at": "zone-boundary point k = (0.5, 0.5, 0.5)", "conduction_bottom_at": "Γ", "least_direct_gap_eV": 4.51, "least_direct_gap_at": "Γ", "band_gap_with_spin_orbit_eV": 4.13}, "structure": {"cell": {"a": 4.848, "c": 7.637}, "sites": [["Ca", "2a", 0, 0, 0], ["Zn", "2c", 0, 0.5, 0.25], ["Si", "2b", 0, 0, 0.5], ["Si", "2d", 0, 0.5, 0.75], ["N", "8g", 0.168, 0.2344, 0.6351]], "relaxed_in": "r²SCAN", "starting_structure": "a calculated one from the Open Quantum Materials Database"}, "ground_state": {"method": "r²SCAN", "program": "dft", "energy_above_hull_meV_per_atom": 89, "band_gap_eV": 3.2, "magnetic_order": "none"}, "notes_on_the_results": {"notes": ["Spin–orbit coupling doesn't change the gap in r²SCAN on this structure, and so is taken not to change HSE06's."]}, "run_times": {"this_property": ["HSE06 single point (8 atoms, 4×4×4 k-mesh): 8 s on 16 vCPUs (AMD EPYC).", "r²SCAN+SOC single point with band energies (8 atoms, 5×5×5 k-mesh, with a search for the band edges over many further k-points): 12 s on 16 vCPUs (AMD EPYC).", "Together these used 5.3 vCPU-minutes.", "Of these, the runs added for a study of the band edges with spin–orbit coupling (methods run: r²SCAN+SOC) used 3.2 vCPU-minutes.", "A calculation may also rest on runs that weren't added for it."]}}